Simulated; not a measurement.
{"material": "amorphous Hf₂Sc₂O₇ on GaP", "family": "amorphous insulators on silicon, germanium and other cubic channels", "design": {"channel": "GaP", "host": "Hf", "guest": "Sc", "share": 0.5, "nitrogen": 0}, "what": "one periodic stack of amorphous Hf₂Sc₂O₇ and GaP(001), with two interfaces", "formula": "Ga48Hf22Sc22O89P40", "method": "A stack is periodic, with two abrupt interfaces on GaP(001), and has no native oxide, interlayer, hydrogen or fixed charge. Both of the channel's faces end in Ga. The insulator has just enough extra anions to take the electrons of the faces' cut bonds. The insulator was melted and quenched between the faces by the learned potential PET-MAD, with every mass set to 25 u, under restraints that keep the channel whole, its back bonds free of anions, the anions apart and the film unpolarised. Then r²SCAN relaxed it for up to about eight steps at one k-point, with the channel's inner planes held, and lined up the two sides by the potentials at their atoms. The insulator's edges are medians over 6 cells of the glass alone, which PET-MAD quenched and r²SCAN relaxed. They are from PBE0 with 1/ε∞ of exact exchange, in one snapshot of PET-MAD's zero-point and 300 K vibrations. The channel's edges are HSE06's at r²SCAN's lattice, with the valence edge raised as spin–orbit coupling raises r²SCAN's. The code is our DFT code, but for the channel's lattice and spin–orbit shift and the glass's ε∞, which are VASP's.", "check_against_measurements": {"summary": "This method failed its check, against internal photoemission from one group on 12 channels and photoemission from seven groups on silicon. Between channels, a change in the insulator's conduction edge over the channel's valence edge was 0.68 eV off (root mean square), where 0.5 was allowed and predicting no change gives 0.70. A change of insulator was 0.69 eV off for electrons, against 0.64, and 0.87 for holes, against 0.92. Without silica, both were about twice as far off as predicting no change. Against internal photoemission, the conduction edges of insulators other than silica lay 0.5 eV too low on silicon, on average, and 0.5 eV too high on germanium. Barriers for holes were 0.7 eV too high on average, and Al₂O₃'s and HfO₂'s on silicon 0.9 to 2.3 eV too high. Nine of the alloy channels weren't compared, SiGe among them. The channel's gap, which the barrier for electrons subtracts, is unchecked, as are the density, the permittivity and the bonds.", "properties": {}}, "caveats": ["The potential feels no long-range field, and it sets where the ions near the interface end up, and so the interface's dipole. Melting eight pairs again in r²SCAN moved their mean barriers by up to 0.7 eV, and the standard errors leave that out.", "A stack has a gap if r²SCAN gives it over 0.3 eV at its one k-point. The others are averaged in, and the mean is unsound if they are the majority.", "By our own rule, a cell is partly crystallised if its cations' strongest Bragg peak is over half a perfect crystal's. Glassy ones have 0.15 to 0.4 of it, and some lie between.", "The hybrid's gaps of these glasses can miss those of real films by about 2 eV either way. Silica's is 9.9 eV against a measured 8.9 (Afanas'ev and Stesmans, 2000)."], "this_stack": {"electron_barrier_ev": 1.372, "hole_barrier_ev": 2.469, "r2scan_gap_at_one_k_point_ev": 2.222}, "mean_of_all_stacks": {"electron_barrier_ev": 1.483, "hole_barrier_ev": 2.359, "percent_with_a_gap": 100.0}, "partly_crystallised": false, "strongest_bragg_peak_of_the_cations": 0.219, "mean_atom_of_the_channel_faces": {"bonds_to_insulator_anions": 2.125, "bonds_to_insulator_cations": 0.125, "bonds_along_the_face": 0.0, "share_with_under_four_bonds": 0.0}, "largest_force_left_ev_angstrom": 0.07, "quench_ps": 13.8, "structure_from_learned_potential": {"lattice_angstrom": [[10.9, 0.0, 0.0], [0.0, 10.9, 0.0], [0.0, 0.0, 30.888]], "sites_fractional": [["Ga", 0.0148, 0.0141, 0.4426], ["Ga", 0.2564, 0.2305, 0.4367], ["Ga", 0.0092, 0.5012, 0.4343], ["Ga", 0.2215, 0.7013, 0.4427], ["Ga", 0.5392, 0.9996, 0.446], ["Ga", 0.7906, 0.2655, 0.4453], ["Ga", 0.5232, 0.5076, 0.4452], ["Ga", 0.7464, 0.7186, 0.4539], ["P", 0.1372, 0.3701, 0.3953], ["P", 0.3953, 0.1127, 0.3995], ["P", 0.126, 0.8647, 0.4031], ["P", 0.3736, 0.6096, 0.399], ["P", 0.6383, 0.3728, 0.402], ["P", 0.8786, 0.122, 0.3973], ["P", 0.6331, 0.8592, 0.3991], ["P", 0.873, 0.6278, 0.3982], ["Ga", 0.0019, 0.2486, 0.3531], ["Ga", 0.2539, 0.9954, 0.3556], ["Ga", 0.9977, 0.7527, 0.3542], ["Ga", 0.2513, 0.4978, 0.3512], ["Ga", 0.506, 0.2512, 0.3549], ["Ga", 0.7459, 0.9955, 0.3548], ["Ga", 0.4985, 0.7491, 0.3551], ["Ga", 0.7517, 0.5008, 0.3537], ["P", 0.125, 0.125, 0.3088], ["P", 0.375, 0.375, 0.3088], ["P", 0.125, 0.625, 0.3088], ["P", 0.375, 0.875, 0.3088], ["P", 0.625, 0.125, 0.3088], ["P", 0.875, 0.375, 0.3088], ["P", 0.625, 0.625, 0.3088], ["P", 0.875, 0.875, 0.3088], ["Ga", 0.0, 0.0, 0.2647], ["Ga", 0.25, 0.25, 0.2647], ["Ga", 0.0, 0.5, 0.2647], ["Ga", 0.25, 0.75, 0.2647], ["Ga", 0.5, 0.0, 0.2647], ["Ga", 0.75, 0.25, 0.2647], ["Ga", 0.5, 0.5, 0.2647], ["Ga", 0.75, 0.75, 0.2647], ["P", 0.125, 0.375, 0.2206], ["P", 0.375, 0.125, 0.2206], ["P", 0.125, 0.875, 0.2206], ["P", 0.375, 0.625, 0.2206], ["P", 0.625, 0.375, 0.2206], ["P", 0.875, 0.125, 0.2206], ["P", 0.625, 0.875, 0.2206], ["P", 0.875, 0.625, 0.2206], ["Ga", 0.0, 0.25, 0.1764], ["Ga", 0.25, 0.0, 0.1764], ["Ga", 0.0, 0.75, 0.1764], ["Ga", 0.25, 0.5, 0.1764], ["Ga", 0.5, 0.25, 0.1764], ["Ga", 0.75, 0.0, 0.1764], ["Ga", 0.5, 0.75, 0.1764], ["Ga", 0.75, 0.5, 0.1764], ["P", 0.125, 0.125, 0.1323], ["P", 0.375, 0.375, 0.1323], ["P", 0.125, 0.625, 0.1323], ["P", 0.375, 0.875, 0.1323], ["P", 0.625, 0.125, 0.1323], ["P", 0.875, 0.375, 0.1323], ["P", 0.625, 0.625, 0.1323], ["P", 0.875, 0.875, 0.1323], ["Ga", 0.999, 0.0, 0.0901], ["Ga", 0.2513, 0.2502, 0.0865], ["Ga", 0.0049, 0.4989, 0.0882], ["Ga", 0.256, 0.7488, 0.0894], ["Ga", 0.4997, 0.0014, 0.0864], ["Ga", 0.7397, 0.258, 0.0881], ["Ga", 0.4996, 0.5028, 0.0879], ["Ga", 0.7527, 0.7489, 0.0855], ["P", 0.1364, 0.3852, 0.0393], ["P", 0.3827, 0.1347, 0.0417], ["P", 0.1283, 0.875, 0.0494], ["P", 0.3933, 0.6426, 0.0433], ["P", 0.6095, 0.3773, 0.042], ["P", 0.8737, 0.1295, 0.048], ["P", 0.6237, 0.8741, 0.0376], ["P", 0.8858, 0.6225, 0.0423], ["Ga", 0.9767, 0.2763, 0.0058], ["Ga", 0.2606, 0.9953, 0.0067], ["Ga", 0.0378, 0.7287, 0.0023], ["Ga", 0.2658, 0.5351, 0.9991], ["Ga", 0.4945, 0.2533, 0.9839], ["Ga", 0.7296, 0.028, 0.0023], ["Ga", 0.4834, 0.7845, 0.9858], ["Ga", 0.7535, 0.4915, 0.0035], ["O", 0.7171, 0.5896, 0.9581], ["O", 0.6233, 0.1408, 0.9779], ["Hf", 0.9721, 0.0241, 0.7634], ["O", 0.6482, 0.9481, 0.7332], ["Hf", 0.166, 0.6114, 0.5398], ["Hf", 0.7531, 0.2851, 0.8149], ["O", 0.3339, 0.8193, 0.7965], ["O", 0.1403, 0.1983, 0.8678], ["O", 0.2397, 0.4101, 0.633], ["O", 0.5291, 0.1779, 0.5555], ["Sc", 0.9764, 0.261, 0.6999], ["Sc", 0.1642, 0.7944, 0.7726], ["O", 0.4107, 0.8072, 0.7073], ["Hf", 0.1836, 0.2385, 0.9293], ["Sc", 0.2559, 0.2042, 0.7307], ["O", 0.1512, 0.1985, 0.6773], ["Hf", 0.3602, 0.7862, 0.6397], ["Sc", 0.4078, 0.8313, 0.857], ["O", 0.5609, 0.2795, 0.8447], ["Hf", 0.676, 0.6743, 0.9068], ["O", 0.811, 0.0483, 0.9484], ["Sc", 0.6442, 0.525, 0.5467], ["Sc", 0.4098, 0.3317, 0.5373], ["O", 0.8919, 0.1566, 0.8034], ["Sc", 0.043, 0.2801, 0.8156], ["Sc", 0.9889, 0.0102, 0.9421], ["O", 0.5217, 0.4098, 0.5884], ["O", 0.293, 0.7156, 0.4982], ["O", 0.6743, 0.4237, 0.7792], ["Hf", 0.7966, 0.0324, 0.5142], ["Hf", 0.1447, 0.1374, 0.524], ["O", 0.0072, 0.202, 0.9526], ["O", 0.991, 0.3497, 0.6414], ["O", 0.6021, 0.3386, 0.9399], ["O", 0.57, 0.6726, 0.4638], ["O", 0.9082, 0.3944, 0.4619], ["O", 0.2911, 0.187, 0.5742], ["Sc", 0.1446, 0.252, 0.614], ["Hf", 0.0189, 0.7762, 0.6787], ["O", 0.1611, 0.6459, 0.9694], ["O", 0.7809, 0.396, 0.5744], ["O", 0.272, 0.7189, 0.8873], ["Hf", 0.6925, 0.685, 0.6533], ["O", 0.1086, 0.6487, 0.733], ["Sc", 0.1807, 0.0264, 0.8528], ["O", 0.8426, 0.752, 0.6948], ["O", 0.6374, 0.6296, 0.7197], ["O", 0.2838, 0.6883, 0.5891], ["O", 0.3213, 0.2469, 0.7971], ["O", 0.5352, 0.7759, 0.9271], ["O", 0.4356, 0.5534, 0.7733], ["O", 0.8419, 0.3572, 0.98], ["O", 0.0855, 0.1872, 0.7586], ["O", 0.6683, 0.0743, 0.4702], ["O", 0.1339, 0.1276, 0.4567], ["Sc", 0.915, 0.3655, 0.5258], ["Sc", 0.9435, 0.8278, 0.8443], ["Hf", 0.1128, 0.9076, 0.5886], ["O", 0.2349, 0.9712, 0.5408], ["Sc", 0.7497, 0.7869, 0.7523], ["O", 0.0656, 0.2866, 0.5468], ["Sc", 0.7796, 0.475, 0.7266], ["O", 0.1775, 0.0443, 0.956], ["Hf", 0.4794, 0.9026, 0.7591], ["O", 0.3493, 0.4559, 0.8608], ["O", 0.2605, 0.3923, 0.729], ["O", 0.1046, 0.953, 0.803], ["O", 0.7858, 0.8958, 0.5627], ["O", 0.3669, 0.5126, 0.9493], ["O", 0.7771, 0.1178, 0.5749], ["Hf", 0.2473, 0.5409, 0.904], ["O", 0.1106, 0.5938, 0.4725], ["O", 0.1345, 0.4475, 0.8108], ["Sc", 0.8628, 0.738, 0.5405], ["O", 0.815, 0.8448, 0.4853], ["O", 0.3611, 0.2551, 0.9447], ["O", 0.8137, 0.2241, 0.5026], ["O", 0.9813, 0.0256, 0.503], ["O", 0.0679, 0.8922, 0.7262], ["Hf", 0.4815, 0.1583, 0.803], ["O", 0.3034, 0.2366, 0.4945], ["Sc", 0.3744, 0.5221, 0.608], ["O", 0.9552, 0.8901, 0.6301], ["Sc", 0.2042, 0.8412, 0.9304], ["O", 0.7934, 0.2905, 0.7158], ["O", 0.8852, 0.0727, 0.7065], ["O", 0.7903, 0.2642, 0.8784], ["Sc", 0.6587, 0.2488, 0.5936], ["O", 0.5986, 0.5556, 0.865], ["O", 0.6748, 0.8632, 0.6427], ["Hf", 0.1582, 0.4926, 0.6845], ["O", 0.055, 0.7036, 0.8166], ["O", 0.9923, 0.4402, 0.7249], ["O", 0.0706, 0.082, 0.5883], ["O", 0.4857, 0.988, 0.8234], ["O", 0.6759, 0.1345, 0.6499], ["O", 0.4767, 0.9368, 0.5038], ["Sc", 0.3094, 0.4306, 0.7942], ["O", 0.9048, 0.3995, 0.8097], ["Hf", 0.0006, 0.5513, 0.7815], ["Sc", 0.6049, 0.582, 0.7972], ["O", 0.291, 0.4769, 0.5496], ["O", 0.5263, 0.4414, 0.5002], ["O", 0.6435, 0.1748, 0.7732], ["O", 0.7714, 0.6081, 0.5063], ["O", 0.8127, 0.7571, 0.8789], ["O", 0.7857, 0.6479, 0.596], ["O", 0.409, 0.0774, 0.7449], ["O", 0.3086, 0.9505, 0.8865], ["O", 0.0338, 0.6062, 0.6491], ["Hf", 0.7093, 0.1226, 0.7129], ["O", 0.5326, 0.6673, 0.5579], ["O", 0.048, 0.9402, 0.8852], ["O", 0.051, 0.769, 0.5513], ["O", 0.3373, 0.8656, 0.9767], ["O", 0.1853, 0.8482, 0.6455], ["O", 0.0024, 0.5282, 0.5575], ["Hf", 0.7919, 0.9793, 0.6196], ["O", 0.5071, 0.65, 0.6455], ["O", 0.2994, 0.6088, 0.6735], ["O", 0.8271, 0.619, 0.7744], ["O", 0.8632, 0.8923, 0.7897], ["O", 0.4217, 0.9277, 0.6055], ["O", 0.5904, 0.7696, 0.7911], ["Hf", 0.9044, 0.5003, 0.6155], ["Sc", 0.5069, 0.3989, 0.8899], ["Hf", 0.4675, 0.7517, 0.5092], ["O", 0.1341, 0.4099, 0.9228], ["Hf", 0.7581, 0.2353, 0.9386], ["O", 0.0205, 0.8388, 0.9586], ["Sc", 0.4501, 0.6248, 0.713], ["Hf", 0.4049, 0.0414, 0.5574], ["O", 0.7758, 0.5098, 0.6629]]}, "structure_after_r2scan": {"lattice_angstrom": [[10.9, 0.0, 0.0], [0.0, 10.9, 0.0], [0.0, 0.0, 30.888]], "sites_fractional": [["Ga", 0.0031, 0.0127, 0.442], ["Ga", 0.2453, 0.2288, 0.4364], ["Ga", 0.0012, 0.5012, 0.4328], ["Ga", 0.2105, 0.7024, 0.4424], ["Ga", 0.5235, 0.0005, 0.4454], ["Ga", 0.7822, 0.267, 0.4434], ["Ga", 0.5112, 0.5116, 0.4445], ["Ga", 0.7331, 0.7217, 0.4523], ["P", 0.1318, 0.3706, 0.3947], ["P", 0.3878, 0.1153, 0.3988], ["P", 0.1203, 0.8664, 0.4026], ["P", 0.3648, 0.6121, 0.3984], ["P", 0.6314, 0.377, 0.4015], ["P", 0.8706, 0.1219, 0.3961], ["P", 0.624, 0.8604, 0.3989], ["P", 0.8668, 0.6303, 0.3976], ["Ga", 0.9986, 0.2462, 0.3529], ["Ga", 0.2507, 0.9947, 0.3554], ["Ga", 0.9956, 0.7512, 0.3539], ["Ga", 0.2484, 0.4959, 0.3508], ["Ga", 0.5043, 0.2516, 0.3548], ["Ga", 0.7418, 0.9932, 0.3544], ["Ga", 0.4949, 0.7467, 0.3546], ["Ga", 0.7496, 0.5, 0.3534], ["P", 0.125, 0.125, 0.3088], ["P", 0.375, 0.375, 0.3088], ["P", 0.125, 0.625, 0.3088], ["P", 0.375, 0.875, 0.3088], ["P", 0.625, 0.125, 0.3088], ["P", 0.875, 0.375, 0.3088], ["P", 0.625, 0.625, 0.3088], ["P", 0.875, 0.875, 0.3088], ["Ga", 0.0, 0.0, 0.2647], ["Ga", 0.25, 0.25, 0.2647], ["Ga", 0.0, 0.5, 0.2647], ["Ga", 0.25, 0.75, 0.2647], ["Ga", 0.5, 0.0, 0.2647], ["Ga", 0.75, 0.25, 0.2647], ["Ga", 0.5, 0.5, 0.2647], ["Ga", 0.75, 0.75, 0.2647], ["P", 0.125, 0.375, 0.2206], ["P", 0.375, 0.125, 0.2206], ["P", 0.125, 0.875, 0.2206], ["P", 0.375, 0.625, 0.2206], ["P", 0.625, 0.375, 0.2206], ["P", 0.875, 0.125, 0.2206], ["P", 0.625, 0.875, 0.2206], ["P", 0.875, 0.625, 0.2206], ["Ga", 0.0, 0.25, 0.1764], ["Ga", 0.25, 0.0, 0.1764], ["Ga", 0.0, 0.75, 0.1764], ["Ga", 0.25, 0.5, 0.1764], ["Ga", 0.5, 0.25, 0.1764], ["Ga", 0.75, 0.0, 0.1764], ["Ga", 0.5, 0.75, 0.1764], ["Ga", 0.75, 0.5, 0.1764], ["P", 0.125, 0.125, 0.1323], ["P", 0.375, 0.375, 0.1323], ["P", 0.125, 0.625, 0.1323], ["P", 0.375, 0.875, 0.1323], ["P", 0.625, 0.125, 0.1323], ["P", 0.875, 0.375, 0.1323], ["P", 0.625, 0.625, 0.1323], ["P", 0.875, 0.875, 0.1323], ["Ga", 0.9973, 0.0006, 0.0898], ["Ga", 0.249, 0.2516, 0.0866], ["Ga", 0.0027, 0.5005, 0.0877], ["Ga", 0.2534, 0.7504, 0.0892], ["Ga", 0.4988, 0.0028, 0.0861], ["Ga", 0.7394, 0.2579, 0.0878], ["Ga", 0.5002, 0.502, 0.0878], ["Ga", 0.752, 0.7494, 0.0856], ["P", 0.1318, 0.3831, 0.0389], ["P", 0.3773, 0.1353, 0.0405], ["P", 0.1241, 0.8742, 0.0481], ["P", 0.3892, 0.6402, 0.0433], ["P", 0.6076, 0.3752, 0.0412], ["P", 0.8701, 0.1274, 0.047], ["P", 0.6212, 0.8744, 0.0386], ["P", 0.8832, 0.623, 0.0411], ["Ga", 0.9721, 0.2736, 0.0041], ["Ga", 0.2542, 0.9958, 0.0052], ["Ga", 0.0366, 0.7272, 0.0001], ["Ga", 0.2631, 0.5287, 0.9991], ["Ga", 0.4858, 0.2497, 0.982], ["Ga", 0.7215, 0.029, 0.0012], ["Ga", 0.4773, 0.7817, 0.9891], ["Ga", 0.7525, 0.4883, 0.0022], ["O", 0.7243, 0.5798, 0.9548], ["O", 0.6125, 0.1362, 0.9752], ["Hf", 0.9404, 0.0277, 0.7612], ["O", 0.6196, 0.951, 0.73], ["Hf", 0.1452, 0.6148, 0.539], ["Hf", 0.7212, 0.2878, 0.814], ["O", 0.3007, 0.8253, 0.7906], ["O", 0.1211, 0.2013, 0.8648], ["O", 0.2099, 0.4164, 0.6325], ["O", 0.5054, 0.1823, 0.5542], ["Sc", 0.9453, 0.2657, 0.698], ["Sc", 0.1288, 0.7977, 0.7699], ["O", 0.3845, 0.8136, 0.7042], ["Hf", 0.1742, 0.2375, 0.9255], ["Sc", 0.2257, 0.211, 0.7298], ["O", 0.1209, 0.2065, 0.6765], ["Hf", 0.3329, 0.7893, 0.6385], ["Sc", 0.3822, 0.8304, 0.8478], ["O", 0.535, 0.2757, 0.8451], ["Hf", 0.6596, 0.665, 0.9068], ["O", 0.8045, 0.0497, 0.9478], ["Sc", 0.6241, 0.5304, 0.5461], ["Sc", 0.3903, 0.3361, 0.5364], ["O", 0.8579, 0.1597, 0.8004], ["Sc", 0.0089, 0.2824, 0.815], ["Sc", 0.9812, 0.0078, 0.9424], ["O", 0.4987, 0.4143, 0.5875], ["O", 0.2778, 0.7183, 0.4982], ["O", 0.6398, 0.4267, 0.778], ["Hf", 0.7811, 0.0343, 0.5127], ["Hf", 0.1227, 0.1431, 0.5227], ["O", 0.0052, 0.199, 0.9515], ["O", 0.958, 0.3491, 0.6386], ["O", 0.5921, 0.3388, 0.9395], ["O", 0.5542, 0.6776, 0.4628], ["O", 0.8985, 0.3949, 0.4597], ["O", 0.2667, 0.1923, 0.574], ["Sc", 0.1171, 0.2575, 0.6124], ["Hf", 0.9872, 0.78, 0.6761], ["O", 0.1597, 0.6394, 0.9687], ["O", 0.757, 0.3984, 0.5722], ["O", 0.2634, 0.7183, 0.8849], ["Hf", 0.6611, 0.6865, 0.6508], ["O", 0.0745, 0.6521, 0.7313], ["Sc", 0.1504, 0.0264, 0.8503], ["O", 0.8101, 0.758, 0.6919], ["O", 0.6072, 0.6338, 0.7166], ["O", 0.2587, 0.6873, 0.5886], ["O", 0.2954, 0.252, 0.7946], ["O", 0.532, 0.7672, 0.9329], ["O", 0.405, 0.5574, 0.7734], ["O", 0.8364, 0.3515, 0.9784], ["O", 0.0548, 0.1908, 0.7579], ["O", 0.6561, 0.0721, 0.468], ["O", 0.1167, 0.1327, 0.455], ["Sc", 0.894, 0.3731, 0.5242], ["Sc", 0.913, 0.8345, 0.8423], ["Hf", 0.0885, 0.9135, 0.587], ["O", 0.2107, 0.9769, 0.5389], ["Sc", 0.7172, 0.7883, 0.7505], ["O", 0.0447, 0.2939, 0.5449], ["Sc", 0.745, 0.4791, 0.7252], ["O", 0.1742, 0.0422, 0.953], ["Hf", 0.4505, 0.913, 0.7544], ["O", 0.3218, 0.4533, 0.8607], ["O", 0.231, 0.3979, 0.7284], ["O", 0.0698, 0.9544, 0.8009], ["O", 0.7611, 0.8969, 0.5603], ["O", 0.3616, 0.5072, 0.9475], ["O", 0.7531, 0.1193, 0.5732], ["Hf", 0.2324, 0.5445, 0.9064], ["O", 0.0986, 0.5953, 0.4711], ["O", 0.1009, 0.4473, 0.8084], ["Sc", 0.8439, 0.7383, 0.5394], ["O", 0.8061, 0.8453, 0.4839], ["O", 0.3574, 0.256, 0.9383], ["O", 0.7995, 0.2258, 0.5008], ["O", 0.9664, 0.0281, 0.5019], ["O", 0.0347, 0.8961, 0.7235], ["Hf", 0.4536, 0.1631, 0.8018], ["O", 0.2885, 0.2321, 0.4944], ["Sc", 0.3485, 0.5231, 0.6075], ["O", 0.9268, 0.8926, 0.6271], ["Sc", 0.2065, 0.8449, 0.9294], ["O", 0.7607, 0.2955, 0.7129], ["O", 0.8546, 0.0776, 0.7041], ["O", 0.7731, 0.2644, 0.8764], ["Sc", 0.636, 0.2517, 0.5918], ["O", 0.5705, 0.5516, 0.8657], ["O", 0.6414, 0.8635, 0.6382], ["Hf", 0.1301, 0.4984, 0.6843], ["O", 0.022, 0.7069, 0.8144], ["O", 0.9613, 0.4435, 0.723], ["O", 0.0461, 0.0878, 0.5869], ["O", 0.4579, 0.9906, 0.8189], ["O", 0.6465, 0.1362, 0.6475], ["O", 0.4562, 0.9429, 0.5024], ["Sc", 0.2788, 0.4344, 0.7946], ["O", 0.8707, 0.4033, 0.8073], ["Hf", 0.9682, 0.5537, 0.78], ["Sc", 0.5736, 0.5828, 0.7994], ["O", 0.2682, 0.478, 0.5485], ["O", 0.5077, 0.4448, 0.4992], ["O", 0.6118, 0.1804, 0.7705], ["O", 0.7534, 0.608, 0.5042], ["O", 0.7834, 0.755, 0.8743], ["O", 0.7566, 0.6483, 0.5935], ["O", 0.3806, 0.0846, 0.7415], ["O", 0.2853, 0.9496, 0.8806], ["O", 0.0043, 0.6092, 0.6476], ["Hf", 0.6794, 0.1278, 0.7105], ["O", 0.5134, 0.6743, 0.5565], ["O", 0.0144, 0.9516, 0.8824], ["O", 0.0312, 0.7736, 0.5496], ["O", 0.3347, 0.8669, 0.9762], ["O", 0.1563, 0.8488, 0.6437], ["O", 0.9773, 0.5353, 0.5563], ["Hf", 0.7617, 0.9796, 0.6174], ["O", 0.4753, 0.6504, 0.6438], ["O", 0.2696, 0.6147, 0.6744], ["O", 0.7944, 0.6212, 0.7717], ["O", 0.8312, 0.8957, 0.7868], ["O", 0.3884, 0.9326, 0.604], ["O", 0.5533, 0.7713, 0.7887], ["Hf", 0.8767, 0.503, 0.6142], ["Sc", 0.4752, 0.3902, 0.8934], ["Hf", 0.4514, 0.7577, 0.5076], ["O", 0.1237, 0.408, 0.9239], ["Hf", 0.746, 0.2351, 0.9371], ["O", 0.0241, 0.8337, 0.9548], ["Sc", 0.4201, 0.6306, 0.7134], ["Hf", 0.3787, 0.0474, 0.556], ["O", 0.7465, 0.5129, 0.6609]]}, "definitions": "The barrier for holes is the channel's valence edge less the insulator's, and that for electrons is the insulator's conduction edge less the channel's. By our own rule, the glass's valence edge passes over one filled level for every 20 anions, which in oxides usually puts it 0.2 to 0.7 eV under the highest, and with nitrogen can put it further. Its conduction edge passes over up to as many empty levels that are spread over fewer than ten atoms.", "run_times": ["r²SCAN and HSE06 on the channel's crystal in our DFT code (8 atoms): 15 s on 16 vCPUs (AMD EPYC).", "melt, quench and vibrations of the glass with PET-MAD, 6 runs (99 atoms): 1,914 to 2,050 s each on 4 vCPUs (AMD EPYC).", "r²SCAN relaxation of the glass in our DFT code, 6 runs (99 atoms): 105 to 473 s each on 16 vCPUs (AMD EPYC, Intel Xeon).", "levels of the glass in our DFT code, once with HSE06 and twice with dielectric-dependent PBE0, 6 runs (99 atoms): 345 to 867 s each on 16 vCPUs (AMD EPYC, Intel Xeon).", "melt and quench of the insulator on the channel with PET-MAD, 10 runs (221 atoms): 519 to 1,224 s each on 16 vCPUs (AMD EPYC, Intel Xeon).", "r²SCAN relaxation of the stack in our DFT code, 10 runs (221 atoms): 170 to 660 s each on 16 vCPUs (AMD EPYC, Intel Xeon)."]}